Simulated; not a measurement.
{"formula": "Cd2SnSiP4", "space_group": "I-4", "property": "infrared spectrum", "method": {"name": "r²SCAN, from the harmonic vibrations at Γ and the Born charges", "program": "dft", "known_error": "In our tests of r²SCAN on 200 measured infrared and Raman lines of 41 crystals, half of the frequencies were within 1.6% and nine in ten within 7%, soft ones worst, but no intensity was compared with a measurement."}, "notes": ["By symmetry, the optical modes are 3A, seen in Raman spectra alone; and 6B + 6E, seen in both Raman and infrared spectra.", "The lines are at their harmonic, transverse frequencies. Stability away from Γ wasn't calculated. Only some are described one by one, mostly the strongest. Intensities are areas, averaged over directions and for a mole of the formula as it's written. A relative one has the largest as 100. Brackets give the direction of the field that is absorbed. Only the main shares of the kinetic energy are given. A line with no motion named may still stretch bonds.", "The values leave out spin–orbit coupling.", "The remaining notes are on the crystal's structure and ground state.", "The gap in r²SCAN is typically 20 to 30% too narrow, by our tests."], "structure": {"cell": {"a": 5.811, "c": 11.048}, "sites": [["Cd", "2a", 0, 0, 0], ["Cd", "2c", 0, 0.5, 0.25], ["Sn", "2b", 0, 0, 0.5], ["Si", "2d", 0, 0.5, 0.75], ["P", "8g", 0.2229, 0.2711, 0.6338]], "relaxed_in": "r²SCAN", "starting_structure": "a calculated one, made by putting other elements into a structure from the Materials Project or the Crystallography Open Database and relaxing it with the learned potential PET-OMat"}, "values": {"infrared_active_lines": 12, "strongest_line_cm-1": 456, "its_intensity_km_per_mol": 1088, "total_intensity_km_per_mol": 3008, "highest_polar_longitudinal_frequency_cm-1": 473, "lines": [{"frequency_cm-1": 64, "symmetry": "E (⊥ c)", "relative_intensity": 0, "raman_active": true, "kinetic_energy": "Cd 78%"}, {"frequency_cm-1": 197, "symmetry": "E (⊥ c)", "relative_intensity": 31, "raman_active": true, "kinetic_energy": "P 39%, Si 26%, Cd 24%"}, {"frequency_cm-1": 235, "symmetry": "B (∥ c)", "relative_intensity": 21, "raman_active": true, "kinetic_energy": "P 40%, Sn 25%, Si 20%"}, {"frequency_cm-1": 278, "symmetry": "E (⊥ c)", "relative_intensity": 12, "raman_active": true, "kinetic_energy": "P 86%"}, {"frequency_cm-1": 292, "symmetry": "B (∥ c)", "relative_intensity": 19, "raman_active": true, "kinetic_energy": "P 81%"}, {"frequency_cm-1": 330, "symmetry": "E (⊥ c)", "relative_intensity": 45, "raman_active": true, "kinetic_energy": "P 82%"}, {"frequency_cm-1": 452, "symmetry": "B (∥ c)", "relative_intensity": 46, "raman_active": true, "kinetic_energy": "Si 53%, P 46%", "motion": "stretches Si–P"}, {"frequency_cm-1": 456, "symmetry": "E (⊥ c)", "relative_intensity": 100, "raman_active": true, "kinetic_energy": "Si 58%, P 42%", "motion": "stretches Si–P"}], "all_absorbing_lines_cm-1": [64, 80, 90, 112, 197, 235, 278, 292, 330, 352, 452, 456], "their_relative_intensities": [0, 0, 0, 1, 31, 21, 12, 19, 45, 1, 46, 100]}, "ground_state": {"method": "r²SCAN", "program": "dft", "energy_above_hull_meV_per_atom": 4, "magnetic_order": "none"}, "notes_on_the_results": {"notes": ["The Born charges, as means over directions and each element's atoms, are 2.06 for Cd, 2.71 for Sn, 2.31 for Si and −2.29 for P."]}, "run_times": {"this_property": ["r²SCAN DFPT Γ-point phonons, permittivity and Born charges with their ground state (8 atoms, 75 k-points, 672-point k-mesh for the field's response in a reduced basis): 4.1 min on 16 vCPUs (AMD EPYC)."]}}